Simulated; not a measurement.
{"material": "amorphous SiO₂/largely crystalline HfO₂ with an oxide layer of 50% Eu and 50% Zr", "family": "dipole layers between amorphous silica and largely crystalline hafnia", "design": {"dopant": "Zr", "codopant": "Eu", "share": 50}, "added_cations_1e14_per_cm2": {"Eu": 3.63, "Zr": 3.63}, "method": "Learned potentials made this structure. NEP89 quenched the two films, and PET-MAD relaxed them, and then, with every mass set to 25 u, melted the middle of the stack at 5000 K, held it at 3200 K for 4.5 ps, cooled it to 1400 K in 9 ps and then to 100 K, and relaxed it. r²SCAN in VASP at 420 eV (PAW, Γ point, dipole correction) then relaxed it for up to 12 steps, towards 0.12 eV/Å. Atoms tagged 0 stayed where the potentials put them, and those tagged 2 moved as one body. A threshold shift is the vacuum step of a blank, which is the same stack with a layer of HfO₂, less this stack's. The learned potential is poor for open 4f shells, so it melted Y in place of Eu, and only the DFT relaxation tells the two apart. There Eu is trivalent, with its 4f electrons held in the core, so their levels are left out of the gap. Our DFT code has no PAW file of Eu, Gd or Yb with 4f in the core, so VASP calculated these cells. The undoped ones are our DFT code's.", "check_against_measurements": "This method missed its check: for six elements, differences between mean shifts were 0.32 V off, where 0.25 was allowed and predicting no change gives 0.44. That supports a large change's direction, and not its size. The other quantities are unchecked. No measured shift was compared for Eu. No measured shift was compared for Zr.", "limits": "There is no silicon channel, gate metal or fixed charge, and the layer was put at the interface by hand. The potentials have no explicit long-range electrostatics. PET-MAD's energies favour large dipoles more than r²SCAN's do, so it probably exaggerates differences between layers. The slab's free faces can set its gap. The melt's height is fixed by an assumed volume for each oxide, which the added thickness mostly repeats.", "note": "This is one small glass. Its step scatters from glass to glass by 0.6 to 1.2 V, depending on the layer, so only the mean of many is a prediction. A state's shares are of its weight inside VASP's PAW spheres, and another division would give other shares.", "zero_of_the_shifts": "The blank only adds HfO₂ to HfO₂, which should shift nothing, yet its vacuum step lies 0.26 ± 0.05 V from that of the stack with no layer, for an unknown cause. So the zero of these shifts is unsure by about that much, and those from the blank were mostly more negative than the measured ones.", "threshold_shift_of_all_cells_V": {"mean": -0.274, "standard_error": 0.07, "cells": 127, "mean_from_the_stack_with_no_layer": -0.013}, "r2SCAN": {"vacuum_step_hafnia_less_silica_eV": -0.88, "slab_gap_eV": 4.16, "highest_filled_state_shares": {"O": 0.94, "Si": 0.0, "Hf": 0.06, "Zr": 0.0, "Eu": 0.0}, "lowest_empty_state_shares": {"O": 0.1, "Si": 0.0, "Hf": 0.16, "Zr": 0.61, "Eu": 0.12}, "threshold_shift_V": -0.265, "largest_force_left_eV_per_angstrom": 0.526, "dopants": {"Eu": {"effective_coordination_number": 5.4, "oxygen_bond_angstrom": 2.33, "share_of_its_oxygens_on_Si": 0.22, "share_of_its_oxygens_on_Hf": 0.83}, "Zr": {"effective_coordination_number": 5.1, "oxygen_bond_angstrom": 2.087, "share_of_its_oxygens_on_Si": 0.42, "share_of_its_oxygens_on_Hf": 0.53}}, "Si_O_Si_bridges": 42, "oxygens_on_one_Si": 13, "O_O_bonds": 0}, "structure_from_the_learned_potentials": {"cell_angstrom": [10.5, 10.5, 29.0], "elements": "O O O O O O O O O Si O O Si Si O Si Si Si O O O O O O O Si O O O O O Si O O O O O O O O O O Si Si Si O Si O O O Si O O O Si Si O O Si Si Si O Si O Si Si O O Si O Si Si O Hf O O Hf Hf Hf O O Hf Hf O O O O Hf O O O O Hf Hf Hf Hf Hf O O O O Hf Hf O O O Hf O Hf O O O Hf Hf O O Hf O O Hf O Hf O O O Hf Hf O O O O O O Hf O O O O O O O O O O O Zr O O Eu Eu O O O O Zr Eu Zr O O Zr O O O O Eu O", "tags": "0110111011010100010100100010011100100001110011011111110100010000010011112111221212211112112211111122211222221222112122222212122111112212221211111111111111111111111111", "positions_angstrom": [[2.528, 2.356, 7.651], [2.8, 7.98, 10.767], [0.128, 0.581, 10.273], [9.384, 2.866, 5.378], [4.829, 1.99, 10.573], [9.357, 2.685, 11.556], [7.83, 5.112, 14.554], [5.701, 1.542, 8.036], [7.271, 4.462, 11.652], [1.555, 7.543, 9.847], [9.777, 0.232, 5.648], [0.905, 6.277, 10.642], [1.121, 2.605, 8.425], [1.463, 1.282, 11.05], [4.651, 5.591, 5.108], [5.046, 5.304, 8.262], [5.757, 1.38, 6.423], [9.882, 9.833, 9.64], [10.267, 6.33, 7.464], [7.328, 1.951, 12.73], [6.161, 8.542, 7.766], [0.676, 4.146, 8.268], [4.305, 9.415, 12.368], [8.3, 8.687, 6.096], [2.06, 7.514, 8.249], [2.782, 2.344, 6.032], [2.616, 0.118, 10.781], [6.246, 7.569, 5.323], [6.214, 5.723, 7.231], [9.852, 5.266, 12.589], [0.372, 8.6, 9.892], [9.855, 6.059, 11.152], [2.756, 3.814, 5.344], [6.211, 10.37, 5.949], [7.299, 2.382, 9.991], [10.495, 1.789, 7.583], [9.468, 9.701, 8.102], [2.093, 6.323, 5.939], [4.251, 1.66, 5.81], [4.786, 9.249, 9.784], [1.502, 2.482, 9.955], [6.658, 7.316, 10.279], [6.706, 8.83, 6.269], [8.045, 3.649, 5.964], [3.606, 9.375, 10.902], [9.34, 9.868, 12.783], [3.29, 5.213, 5.927], [9.043, 7.398, 11.633], [0.87, 1.212, 12.625], [4.693, 6.598, 9.172], [5.57, 8.641, 13.035], [5.53, 4.075, 9.183], [6.965, 9.052, 12.383], [10.278, 5.591, 15.333], [1.117, 7.121, 6.978], [7.79, 2.925, 11.452], [1.428, 1.684, 5.383], [7.371, 4.934, 5.136], [9.78, 4.975, 8.23], [4.242, 2.719, 11.908], [6.162, 5.963, 5.625], [6.855, 2.518, 5.988], [9.676, 9.382, 6.531], [8.59, 4.231, 7.404], [10.389, 1.69, 5.952], [5.665, 8.005, 9.217], [3.717, 4.89, 7.457], [0.492, 8.458, 6.286], [8.472, 8.919, 11.817], [9.25, 5.34, 9.767], [5.817, 2.444, 9.378], [9.392, 4.884, 14.104], [3.578, 9.006, 23.892], [1.695, 4.623, 19.133], [9.108, 2.338, 19.084], [3.724, 7.338, 19.512], [1.829, 2.605, 23.462], [1.829, 7.854, 23.459], [8.918, 4.326, 19.227], [7.08, 6.565, 23.828], [9.31, 7.282, 18.627], [3.578, 5.19, 22.361], [5.329, 7.853, 23.46], [5.57, 6.634, 16.143], [8.135, 8.225, 16.164], [8.979, 10.183, 18.355], [7.002, 10.105, 20.192], [0.082, 10.441, 22.361], [0.026, 4.839, 17.83], [1.836, 10.088, 18.35], [0.076, 3.756, 23.885], [5.327, 9.321, 22.072], [0.265, 0.97, 18.777], [5.32, 4.054, 19.708], [5.364, 8.431, 20.073], [9.415, 1.373, 13.086], [6.643, 4.885, 16.144], [7.16, 4.643, 20.208], [0.08, 6.566, 23.828], [3.58, 1.316, 23.834], [1.829, 4.07, 22.07], [10.434, 6.867, 17.092], [6.201, 8.578, 16.287], [8.831, 9.324, 22.068], [1.831, 1.343, 21.88], [8.832, 6.595, 21.874], [8.829, 2.603, 23.454], [0.08, 9.008, 23.886], [8.673, 8.693, 19.879], [7.076, 3.754, 23.881], [5.325, 1.342, 21.874], [7.08, 1.314, 23.825], [2.054, 8.704, 19.82], [3.856, 6.611, 17.597], [5.329, 6.592, 21.876], [1.514, 2.673, 18.626], [5.327, 2.604, 23.455], [8.828, 4.073, 22.067], [8.834, 1.345, 21.872], [0.078, 5.189, 22.36], [1.831, 6.592, 21.876], [7.079, 10.438, 22.359], [5.445, 8.646, 18.101], [3.579, 3.757, 23.887], [3.347, 8.076, 16.335], [7.078, 5.19, 22.359], [3.579, 10.439, 22.365], [0.065, 4.959, 20.271], [2.19, 2.893, 15.282], [3.642, 9.763, 20.316], [5.295, 5.08, 18.039], [5.292, 2.355, 18.736], [1.832, 9.318, 22.068], [8.83, 7.856, 23.456], [9.735, 3.265, 14.312], [3.578, 6.565, 23.831], [0.079, 1.315, 23.831], [5.326, 4.071, 22.065], [1.582, 7.032, 18.36], [7.079, 9.006, 23.885], [0.151, 9.772, 20.236], [3.689, 0.804, 15.956], [3.483, 4.691, 20.187], [4.612, 1.922, 13.331], [8.452, 9.616, 10.358], [5.846, 5.766, 11.428], [0.07, 1.102, 16.821], [1.738, 10.271, 14.533], [0.308, 3.355, 16.211], [7.135, 1.078, 18.632], [2.788, 4.87, 17.366], [5.445, 7.029, 12.926], [5.634, 9.368, 14.513], [0.312, 8.739, 16.374], [2.597, 1.456, 13.967], [6.296, 1.241, 14.632], [2.301, 9.729, 16.3], [2.673, 2.369, 12.019], [7.102, 7.562, 20.118], [9.113, 10.014, 16.253], [4.538, 4.299, 11.884], [7.992, 4.362, 17.448], [6.887, 0.113, 16.68], [8.551, 0.857, 14.888], [3.826, 2.783, 16.898], [5.699, 3.16, 15.793]]}, "structure_after_r2SCAN": {"cell_angstrom": [10.5, 10.5, 29.0], "elements": "O O O O O O O O O Si O O Si Si O Si Si Si O O O O O O O Si O O O O O Si O O O O O O O O O O Si Si Si O Si O O O Si O O O Si Si O O Si Si Si O Si O Si Si O O Si O Si Si O Hf O O Hf Hf Hf O O Hf Hf O O O O Hf O O O O Hf Hf Hf Hf Hf O O O O Hf Hf O O O Hf O Hf O O O Hf Hf O O Hf O O Hf O Hf O O O Hf Hf O O O O O O Hf O O O O O O O O O O O Zr O O Eu Eu O O O O Zr Eu Zr O O Zr O O O O Eu O", "tags": "0110111011010100010100100010011100100001110011011111110100010000010011112111221212211112112211111122211222221222112122222212122111112212221211111111111111111111111111", "positions_angstrom": [[2.528, 2.356, 7.651], [2.835, 8.011, 10.743], [0.574, 0.502, 9.877], [9.384, 2.866, 5.378], [4.89, 1.986, 10.531], [9.549, 2.429, 11.368], [8.202, 4.635, 14.413], [5.701, 1.542, 8.036], [7.421, 4.19, 11.618], [1.618, 7.509, 9.834], [9.777, 0.232, 5.648], [1.031, 6.196, 10.577], [1.121, 2.605, 8.425], [1.695, 1.244, 10.914], [4.651, 5.591, 5.108], [5.046, 5.304, 8.262], [5.757, 1.38, 6.423], [10.068, 9.825, 9.592], [10.267, 6.33, 7.464], [7.608, 1.664, 12.642], [6.161, 8.542, 7.766], [0.676, 4.146, 8.268], [4.41, 9.295, 12.404], [8.3, 8.687, 6.096], [2.06, 7.514, 8.249], [2.782, 2.344, 6.032], [2.93, 0.142, 10.695], [6.246, 7.569, 5.323], [6.214, 5.723, 7.231], [10.023, 5.12, 12.43], [0.342, 8.456, 9.871], [9.985, 6.008, 11.094], [2.756, 3.814, 5.344], [6.211, 10.37, 5.949], [7.384, 2.233, 9.904], [10.495, 1.789, 7.583], [9.468, 9.701, 8.102], [2.093, 6.323, 5.939], [4.251, 1.66, 5.81], [5.021, 9.127, 9.901], [1.61, 2.566, 9.958], [6.884, 7.093, 10.088], [6.706, 8.83, 6.269], [8.045, 3.649, 5.964], [3.766, 9.314, 10.897], [9.284, 9.562, 13.332], [3.29, 5.213, 5.927], [9.2, 7.345, 11.655], [1.007, 0.792, 12.386], [4.719, 6.572, 9.211], [5.703, 8.413, 12.888], [5.626, 4.09, 9.192], [7.04, 8.948, 12.169], [10.674, 5.248, 15.095], [1.117, 7.121, 6.978], [7.978, 2.681, 11.355], [1.428, 1.684, 5.383], [7.371, 4.934, 5.136], [9.78, 4.975, 8.23], [4.326, 2.636, 11.914], [6.162, 5.963, 5.625], [6.855, 2.518, 5.988], [9.676, 9.382, 6.531], [8.59, 4.231, 7.404], [10.389, 1.69, 5.952], [5.806, 7.896, 9.21], [3.717, 4.89, 7.457], [0.492, 8.458, 6.286], [8.65, 8.835, 11.98], [9.277, 5.345, 9.754], [5.886, 2.424, 9.362], [9.756, 4.583, 13.928], [4.224, 8.085, 23.574], [2.294, 3.89, 18.828], [9.818, 1.694, 18.565], [4.402, 6.649, 19.152], [2.475, 1.684, 23.144], [2.475, 6.933, 23.141], [9.545, 3.675, 18.897], [7.726, 5.644, 23.51], [9.801, 6.502, 18.27], [4.224, 4.269, 22.043], [5.975, 6.932, 23.142], [6.078, 6.073, 15.878], [8.658, 7.705, 15.692], [9.591, 9.468, 17.976], [7.669, 9.356, 19.88], [0.728, 9.519, 22.043], [0.64, 4.145, 17.52], [2.492, 9.383, 18.076], [0.722, 2.835, 23.567], [5.974, 8.399, 21.754], [0.881, 0.162, 18.465], [5.927, 3.385, 19.394], [6.017, 7.736, 19.712], [9.665, 1.241, 13.006], [7.085, 4.269, 16.005], [7.806, 3.791, 19.907], [0.726, 5.645, 23.51], [4.226, 0.395, 23.516], [2.475, 3.148, 21.752], [11.06, 6.202, 16.838], [6.767, 8.002, 15.971], [9.477, 8.403, 21.75], [2.477, 0.422, 21.562], [9.478, 5.674, 21.556], [9.475, 1.682, 23.137], [0.726, 8.086, 23.568], [9.279, 7.982, 19.503], [7.722, 2.833, 23.563], [5.972, 0.42, 21.556], [7.726, 0.393, 23.507], [2.702, 7.96, 19.496], [4.431, 5.972, 17.256], [5.975, 5.671, 21.558], [2.172, 1.934, 18.335], [5.973, 1.683, 23.137], [9.474, 3.152, 21.749], [9.48, 0.423, 21.554], [0.724, 4.268, 22.042], [2.477, 5.67, 21.558], [7.725, 9.517, 22.041], [6.129, 8.177, 17.797], [4.225, 2.836, 23.57], [3.741, 7.429, 16.094], [7.724, 4.268, 22.042], [4.225, 9.518, 22.047], [0.688, 4.125, 19.973], [2.364, 2.197, 15.131], [4.298, 9.012, 20.015], [5.986, 4.576, 17.842], [5.854, 1.719, 18.421], [2.478, 8.397, 21.75], [9.476, 6.935, 23.138], [10.201, 2.998, 13.934], [4.225, 5.644, 23.514], [0.725, 0.394, 23.514], [5.972, 3.15, 21.747], [2.14, 6.349, 18.191], [7.725, 8.084, 23.567], [0.764, 8.969, 19.901], [4.088, 0.185, 15.499], [4.081, 3.927, 19.884], [4.801, 1.718, 13.202], [8.882, 9.862, 10.72], [6.038, 5.516, 11.256], [0.834, 0.219, 16.525], [1.996, 9.665, 14.207], [0.323, 2.479, 16.004], [7.744, 0.41, 18.293], [3.424, 4.244, 17.122], [5.573, 6.833, 12.67], [5.902, 8.905, 14.415], [0.807, 8.069, 16.108], [2.84, 0.906, 13.754], [6.531, 0.793, 14.43], [2.674, 9.08, 15.952], [2.752, 2.246, 12.032], [7.729, 6.837, 19.823], [9.672, 9.451, 15.714], [4.65, 4.209, 11.904], [8.596, 3.654, 17.109], [7.515, -0.468, 16.25], [9.261, 0.921, 15.025], [4.071, 2.023, 16.728], [6.07, 2.614, 15.652]]}, "run_times": ["melt and quench of 2 cells with the learned potential PET-MAD, 64 runs (166 atoms): 3,130 to 5,239 s each on 4 vCPUs (AMD EPYC, Intel Xeon).", "r²SCAN relaxation in VASP, 128 runs (166 atoms): 823 to 12,157 s each on 16 vCPUs (AMD EPYC, Intel Xeon).", "HSE06 single point in VASP, 4 runs (166 atoms): 1,653 to 2,322 s each on 16 vCPUs (AMD EPYC, Intel Xeon)."]}